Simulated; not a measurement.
{"formula": "AgGaS2", "space_group": "Pna2_1", "property": "point defect", "of": {"defect": "interstitial Ag"}, "method": {"name": "r²SCAN supercell at one k-point, searched from several starting structures in PBEsol, corrected for its size, and set against HSE06's band edges", "program": "VASP 6.6.1, with our DFT code for the band edges and the permittivity, and pydefect 0.10.1 for the correction"}, "notes": ["Charges from +3 to −1 were calculated, in a supercell of 64 atoms whose images lie 12.3 Å apart. There, at one mean-value k-point, away from Γ, VASP relaxed 16 defect structures with PBEsol, and then, with r²SCAN, the best at each charge that the defect held. A relaxation stops, often at its first step in the second functional, once it is predicted to gain under 4 meV more in the first or 8 meV in the second, and that gain is counted. One that runs out of steps may have up to 50 meV left. The size correction (after Kumagai and Oba) uses a static permittivity of 8.7 to 9.1 by axis.", "Only its likeliest places were calculated, so a lower one may have been missed. Only the nearest neighbours are listed, so longer bonds may be left out.", "The remaining notes are on the crystal's structure and ground state.", "r²SCAN puts Cu's and Ag's filled d levels too high, so such a compound's gap is typically 0.6 to 1.1 eV too narrow, and can close."], "caution": "Some of these results are doubtful; see the notes after them.", "values": {"host_band_gap_eV": 2.38, "stable_charges": [1, 0], "transition_levels": [{"charges": "+1/0", "above_valence_band_eV": 2.35, "below_conduction_band_eV": 0.03, "kind": "shallow donor"}], "formation_energy_with_fermi_level_at_valence_band_top_eV": {"+1": -0.15, "0": 2.2, "-1": 4.96}, "formation_energy_with_fermi_level_in_mid_gap_eV": 1.04, "growth_for_these_energies": {"favours_the_defect": "most", "chemical_potentials_from_elements_at_0_K_eV": {"Ag": 0.0}, "in_equilibrium_with": ["elemental Ag"]}, "opposite_growth": {"chemical_potentials_from_elements_at_0_K_eV": {"Ag": -0.49}, "in_equilibrium_with": ["elemental S", "solid Ga₂S₃ from the Materials Project"], "adds_to_formation_energy_eV": 0.49}}, "structure": {"cell": {"a": 6.631, "b": 8.043, "c": 6.478}, "sites": [["Ag", "4a", 0.0856, 0.1263, 0], ["Ga", "4a", 0.0689, 0.6261, 0.008], ["S", "4a", 0.0589, 0.6083, 0.6545], ["S", "4a", 0.1001, 0.1404, 0.6097]], "relaxed_in": "r²SCAN", "starting_structure": "a guess, made by putting other elements into another crystal's structure, and relaxing or resizing it with learned potentials"}, "ground_state": {"method": "r²SCAN", "program": "our DFT code", "energy_above_hull_meV_per_atom": 0, "magnetic_order": "none"}, "notes_on_the_results": {"notes": ["Aligned by the mean electrostatic potential, HSE06's valence-band top lies 0.48 eV below r²SCAN's, and its conduction-band bottom 0.22 eV above r²SCAN's, whose gap is 1.68 eV with the supercell's settings. Unless it is said below, a deep level stays put while those edges move, so its depth changes by that edge's shift.", "The level (+1/0) is shallow: no deeper state of its electron was found by a search that began in PBEsol, and a hydrogen-like model with a calculated band mass of 0.19 free-electron masses binds it by roughly 0.033 eV. No negative state was found to be stable in the gap (though the crossing (+1/−1) lies only 0.17 eV inside the conduction band).", "At a charge of +1, it has 3 S at 2.49 to 2.70 Å, 3 Ag at 2.75 to 3.02 Å and 1 Ga at 2.85 Å, and one Ag atom has moved 1.0 Å away from it.", "At a charge of −1 it or the atoms near it can rearrange, but the best such structure that was found misses being stable by 0.37 eV where it comes nearest: it has 3 S at 2.52 to 2.59 Å, 1 Ga at 2.85 Å and 3 Ag at 2.96 to 3.00 Å, and one S atom has moved 1.1 Å off its site.", "Where Ag has a partly filled d or f shell, its levels are less sure, since r²SCAN misplaces such a shell. At a charge of −1, besides the usual starting structures, two of the structures began with this Ag in the void that it takes at a charge of +1, and one in another void that was used for the positive charges. In r²SCAN the best structure at −1 came from such a starting structure. Each new best structure was then relaxed at the charges beside its own too, and gave nothing clearly lower there. At −1, r²SCAN relaxed more than one structure, and the first was kept unless another lay over 0.05 eV lower, both with and without the size correction.", "With the Fermi level less than 0.15 eV above the valence-band top its energy is below zero, so it would form until it had pushed the Fermi level back.", "Another form of this crystal is 3 meV per atom lower, so this one may be unstable to a distortion that this supercell can't hold."], "on_the_method": {"known_error": "This sort of defect wasn't checked systematically, but donors' levels deeper than 0.1 eV were 0.4 eV from measured ones on average, and anion vacancies' 0.6 eV; formation energies were 0.5 eV off for Schottky and Frenkel pairs, nearly all in halides, and a like calculation of neutral oxygen vacancies was 0.8 eV off."}}, "run_times": {"this_property": ["Our DFT code, r²SCAN single point (16 atoms, 36 k-points): 17 s on 4 vCPUs (AMD EPYC).", "Our DFT code, HSE06 single point with band energies (16 atoms, 36 k-points, bands at 1 k-point): 1.8 min on 16 vCPUs (AMD EPYC).", "Our DFT code, r²SCAN single point with band energies (16 atoms, 64 k-points, bands at 4 k-points): 21 s on 4 vCPUs (AMD EPYC).", "Our DFT code, r²SCAN DFPT Γ-point phonons, permittivity and Born charges with their ground state (16 atoms, 48 k-points, further k-points of its own for the field's response): 1.9 min on 16 vCPUs (AMD EPYC).", "pydefect, finite-size charge corrections, 18 runs: 2 to 3 s each on 4 vCPUs, summing to 37 s.", "Its runs, timed or not, include those on the perfect crystal, and any on an element, but not those behind its hull of competing phases."]}}